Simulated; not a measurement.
{"formula": "Au2NbVS4", "space_group": "P-6m2", "property": "magnetic moments under pressure", "method": {"name": "r²SCAN, from cells of slightly less and more volume with the shape and atoms relaxed, at 0 K", "program": "dft", "known_error": "In our tests of r²SCAN on three strongly magnetic metals, the net moment's fall with pressure was within 12% of the measured one in two of them, but three times too small in YFe₂, and in 29 crystals whose d ln m/d ln V was 1 or more, another meta-GGA found no magnetic order in half, and typically differed by a factor of two in the rest."}, "notes": ["The values leave out spin–orbit coupling.", "The remaining notes are on the crystal's structure and ground state.", "r²SCAN can give a metal moments that are too large, or that the real one lacks, and can choose the wrong order."], "caution": "The crystal's structure or ground state is in some doubt; see the notes after the results.", "structure": {"cell": {"a": 3.319, "c": 15.202}, "sites": [["Au", "2g", 0, 0, 0.2549], ["Nb", "1c", "1/3", "2/3", 0], ["V", "1f", "2/3", "1/3", 0.5], ["S", "2g", 0, 0, 0.102], ["S", "2g", 0, 0, 0.4072]], "relaxed_in": "r²SCAN", "starting_structure": "a calculated one from the Open Quantum Materials Database"}, "values": {"log_moment_slope_with_log_volume": 4.89, "hydrostatic_bulk_modulus_GPa": 82.8}, "ground_state": {"method": "r²SCAN", "program": "dft", "energy_above_hull_meV_per_atom": 3, "magnetic_order": "antiferromagnetic"}, "notes_on_the_results": {"notes": ["With 2% less and more volume (steps of 0.02 in ln V), and the shape and atoms relaxed, in the same magnetic order, the pressure changes by +1.72 and −1.59 GPa, which is a bulk modulus of 82.8 GPa. Each 1% of volume changes a by 0.48% and c by 0.04%.", "The integral of the spin density's size, which is 0.18 μB per atom, changes by −10.51% when squeezed and by +9.05% when stretched, so d ln m/d ln V is 4.89.", "The remaining notes are on the crystal's structure and ground state.", "In its magnetic order, a distortion strains the crystal by up to 0.3% and shifts atoms by up to 0.03 Å, which is averaged out in the structure that is given.", "The ground state's bands, in r²SCAN, touch or overlap only slightly, and that functional can close a real gap.", "The ground state leaves out spin–orbit coupling, which would change its few states at the Fermi level."]}, "run_times": {"this_property": ["r²SCAN relaxation in a fixed cell, 6 runs (16 atoms, 140 k-points, spin-polarised): from 25 s to 48 s (both of those: 3 steps) on 16 vCPUs (Intel Xeon), summing to 3.9 min."]}}